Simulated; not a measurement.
{"formula": "KTl3U2S6", "space_group": "C2/m", "property": "refractive index and optical absorption", "method": {"name": "r²SCAN+rVV10 by independent particles, moved to HSE06's gap, without excitons, local fields, phonons or spin–orbit coupling", "program": "dft", "known_error": "In our test on PbTe, whose gap spin–orbit coupling nearly closes, this method falsely made it a solar cell of 28% efficiency."}, "notes": ["Spin–orbit coupling, which is left out, splits a partly filled f shell, and may change the gap and this spectrum markedly.", "The onsets share the error of HSE06's gap. We have no test on such magnets, and in our tests on four magnetic dioxides of actinides HSE06 missed the measured gap by 0.3 eV on average.", "The remaining notes are on the crystal's structure and ground state.", "A partly filled 5f shell has several states in r²SCAN, and a calculation can end in one that is up to 0.1 eV per atom above the lowest, with another gap and another ranking of the magnetic orders.", "The ground state's moments on uranium are the spins alone, without the orbital moments that spin–orbit coupling brings. The real moments on uranium, and their order, may be quite different, or they may vanish.", "r²SCAN puts the filled 5f levels of uranium too high and the empty ones too low, so the real gap may be much wider than r²SCAN's.", "With spin–orbit coupling a gap in r²SCAN+rVV10 is usually too narrow, so it needn't be nearer the real one than the gap without.", "r²SCAN+rVV10 can choose the wrong magnetic order, or give one to a crystal that really has none."], "caution": "Some of these results are doubtful; see the notes after them.", "values": {"refractive_index_at_long_wavelengths": 2.46, "electronic_permittivity": 6.05, "refractive_index_at_589_nm": 2.66, "refractive_index_at_589_nm_by_polarisation": {"at 10° from c": 2.57, "along b": 2.69, "at 25° from a": 2.71}, "birefringence_at_long_wavelengths": 0.117, "birefringence_at_589_nm": 0.137, "abbe_number": null, "onset_of_direct_absorption_at_1_per_μm_eV": 1.97, "onset_above_band_gap_eV": 0.03, "onset_of_direct_absorption_at_10_per_μm_eV": 2.49, "direct_absorption_at_589_nm_per_μm": 0.047, "efficiency_of_an_ideal_solar_cell_0.5_μm_thick_by_direct_absorption_percent": 14.4}, "structure": {"cell": {"a": 18.968, "b": 4.144, "c": 8.751, "beta": 105.03}, "sites": [["K", "2a", 0, 0, 0], ["Tl", "2c", 0, 0, 0.5], ["Tl", "4i", 0.3444, 0, 0.1717], ["U", "4i", 0.3282, 0, 0.6711], ["S", "4i", 0.1798, 0, 0.1283], ["S", "4i", 0.1786, 0, 0.5515], ["S", "4i", 0.466, 0, 0.7333]], "relaxed_in": "r²SCAN+rVV10", "starting_structure": "a calculated one from the Alexandria database"}, "ground_state": {"method": "r²SCAN+rVV10", "program": "dft", "energy_above_hull_meV_per_atom": 40, "magnetic_order": "antiferromagnetic", "kind_of_order_is_decided_in_this_method": false}, "notes_on_the_results": {"notes": ["Spin–orbit coupling takes much of r²SCAN+rVV10's gap, so this spectrum, which lacks it, may be far from the real one.", "Every transition is moved up by 1.61 eV, which makes the least direct gap 1.96 eV, as in HSE06. The band gap in HSE06 is 1.94 eV, and without phonons nothing is absorbed between the two.", "The transition across r²SCAN+rVV10's least direct gap is forbidden or nearly so: its Kane energy 2|p|²/m is under 0.01 eV. No transition at that point up to 3.0 eV higher has a mean Kane energy of 1 eV.", "Some polarisation reaches 1 per μm at 1.96 eV, but from 2.03 to 2.31 eV none does, and only at 2.70 eV do they all. The first polarisation lies along b and the last at 35° from c, 90° apart. In between, the strongest absorption falls back to 0.09 per μm, at 2.08 eV.", "Up to 9 eV, the mean ε₂, smoothed by 0.1 eV, has peaks of 1.5 at 2.5 eV, 2.6 at 3.3 eV and 10 at 6.3 eV.", "Light of 589 nm lies above the direct gap, so the index there is the real part of a complex one, which we haven't tested and which can change fast with the wavelength. The mean index doesn't rise from 656 nm to 486, where it is 2.62 and 2.49, so it has no Abbe number.", "Sunlight (AM1.5G) offers 16.0 mA/cm² above the band gap of 1.94 eV, of which a film 500 nm thick on a mirror, with no reflection at its front, absorbs 9.6. With only the radiative loss of a perfect absorber with that gap, a film's efficiency would be 14.4%. That is as uncertain as the absorption near the edge.", "The shift exceeds the gap that it corrects, so the strength of the absorption near the edge is uncertain. Where that absorption is strong, the index is uncertain too, even at long wavelengths. In a magnet one shift for all transitions is crude, and those within an ion's own shell, which colour many such crystals, are missing. With Tl and uranium, spin–orbit coupling could lower the edge by anything from almost nothing to about 1.2 eV, and no value from this spectrum is corrected for that. If p, d or f levels of Tl and uranium form a band edge, spin–orbit coupling mixes them, which can brighten a weak or forbidden transition, though not one that parity forbids, and can shrink the spread between polarisations. r²SCAN+rVV10 misplaces the f levels of uranium, so the transitions from or to them are unreliable.", "A weaker band lies below the main absorption, and the onset at 1 per μm may be either's.", "The remaining notes are on the crystal's structure and ground state.", "The magnetic order is undecided, since the lowest states are too close to rank with confidence.", "In rougher runs, whose k-points may differ, another magnetic order lies only 1.9 meV per U above the one that is given, and has a gap in r²SCAN+rVV10 that is about 0.3 eV wider."]}, "run_times": {"this_property": ["HSE06 single point with band energies, 2 runs (24 atoms, 15 k-points, bands at 7 k-points, spin-polarised): 24 to 60 min each on 32 vCPUs (Intel Xeon).", "PBEsol+U single point, 2 runs (24 atoms, 6 k-points, spin-polarised): 97 s to 5.0 min each on 4 vCPUs (Intel Xeon).", "PBEsol+U search for the lowest filling of the orbitals (24 atoms, 6 k-points, spin-polarised, light settings): 15 min on 4 vCPUs (Intel Xeon).", "r²SCAN+rVV10 single point with independent-particle optics, 2 runs (24 atoms, 72 k-points, spin-polarised): 20 min (1 k-point for the optics, 79 empty bands) and 54 min (166 empty bands, k·p interpolation between the k-points) on 16 vCPUs (Intel Xeon).", "Together these used 66 vCPU-hours."]}}